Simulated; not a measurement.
{"formula": "CaBr2", "space_group": "Pnnm", "property": "Seebeck coefficient against doping and temperature", "of": {"carriers": "electrons"}, "method": {"name": "Boltzmann equation at a constant relaxation time, on r²SCAN's bands with spin–orbit coupling and without rVV10", "program": "The DFT code and BoltzTraP2 26.3.1", "known_error": "In our only tests with gaps over 1 eV in r²SCAN, on three oxides and TiCoSb, whose gaps reach 2.2 eV, it fell short of all 14 measured coefficients, typically by a third."}, "notes": ["BoltzTraP2 interpolated the bands from 148 k-points that symmetry leaves distinct, and misses further points near the edges by about 1 meV.", "Each mass is that of one parabolic band with as many electrons and the same conductivity or Seebeck coefficient.", "The values without an axis are for grains of all orientations side by side.", "While one sign of carrier conducts, the coefficient depends on how the relaxation time changes with energy, and not on its length. The second set of values has scattering in proportion to the density of states, which in doped crystals missed measurements by more, nearly always falling short, and sometimes had the wrong sign.", "Doping only moves the Fermi level in the static crystal's bands, which is crude at 10²¹ per cm³. Phonon drag and polarons are left out, and whether the crystal can be so doped or so heated isn't calculated.", "The remaining notes are on the crystal's structure and ground state.", "A real form can lie above another if it is made at high pressure or temperature. DFT can also misrank two forms, as r²SCAN puts rutile above anatase, and hcp Co above bcc.", "The gap of a halide in r²SCAN+rVV10 is typically 25 to 35% too narrow, by our tests."], "values": {"net_doping_per_cm3": [1e+18, 1e+19, 1e+20, 1e+21], "seebeck_coefficient_microvolt_per_K": {"300 K": [-477, -283, -116, -65], "600 K": [-592, -395, -215, -115], "900 K": [-681, -484, -296, -154]}, "seebeck_coefficient_with_scattering_by_density_of_states_microvolt_per_K": {"300 K": [-420, -228, -71, -1], "600 K": [-511, -315, -131, -17], "900 K": [-572, -375, -185, -44]}, "seebeck_coefficient_by_axis_microvolt_per_K": {"a": {"300 K": [-473, -279, -112, -60], "600 K": [-582, -386, -205, -104], "900 K": [-667, -470, -282, -142]}, "b": {"300 K": [-472, -278, -111, -75], "600 K": [-590, -394, -217, -124], "900 K": [-687, -490, -303, -162]}, "c": {"300 K": [-481, -286, -120, -62], "600 K": [-596, -399, -218, -115], "900 K": [-684, -486, -298, -154]}}, "conductivity_over_relaxation_time_1e18_per_ohm_m_s": {"300 K": [0.033, 0.33, 3.1, 26], "600 K": [0.03, 0.3, 2.9, 25], "900 K": [0.027, 0.27, 2.6, 23]}, "conductivity_over_relaxation_time_by_axis_1e18_per_ohm_m_s": {"a": {"300 K": [0.022, 0.22, 2.0, 15], "600 K": [0.019, 0.19, 1.8, 14], "900 K": [0.016, 0.16, 1.6, 13]}, "b": {"300 K": [0.024, 0.23, 2.1, 18], "600 K": [0.021, 0.21, 2.0, 18], "900 K": [0.019, 0.19, 1.8, 17]}, "c": {"300 K": [0.054, 0.54, 5.2, 44], "600 K": [0.051, 0.51, 4.9, 42], "900 K": [0.046, 0.46, 4.5, 40]}}, "fermi_level_above_the_conduction_band_bottom_eV": {"300 K": [-0.08, -0.02, 0.08, 0.28], "600 K": [-0.22, -0.1, 0.04, 0.26], "900 K": [-0.39, -0.21, -0.02, 0.22]}, "conductivity_mass_in_electron_masses": {"300 K": [0.85, 0.85, 0.9, 1.1], "600 K": [0.93, 0.93, 0.97, 1.1], "900 K": [1.0, 1.0, 1.1, 1.2]}, "seebeck_mass_in_electron_masses": {"300 K": [0.88, 0.89, 0.93, 2.2], "600 K": [1.1, 1.1, 1.2, 2.1], "900 K": [1.4, 1.4, 1.5, 2.1]}, "highest_power_factor_over_relaxation_time_1e10_W_per_m_K2_s": {"300 K": 11, "600 K": 33, "900 K": 54}, "doping_at_that_power_factor_per_cm3": {"300 K": 1e+21, "600 K": 1e+21, "900 K": 1e+21}, "seebeck_coefficient_at_that_power_factor_microvolt_per_K": {"300 K": -65, "600 K": -115, "900 K": -154}, "with_a_coefficient_of_at_least_100_microvolt_per_K": {"highest_power_factor_over_relaxation_time_1e10_W_per_m_K2_s": {"300 K": 4.2}, "doping_at_that_power_factor_per_cm3": {"300 K": 9e+19}, "seebeck_coefficient_at_that_power_factor_microvolt_per_K": {"300 K": -121}}, "gap_of_these_bands_eV": 4.97}, "structure": {"cell": {"a": 6.497, "b": 6.896, "c": 4.299}, "sites": [["Ca", "2a", 0, 0, 0], ["Br", "4g", 0.2562, 0.3432, 0]], "relaxed_in": "r²SCAN+rVV10", "starting_structure": "a measured one from the Crystallography Open Database"}, "ground_state": {"method": "r²SCAN+rVV10", "program": "dft", "energy_above_hull_meV_per_atom": 6, "magnetic_order": "none"}, "notes_on_the_results": {"notes": ["The bands have a gap of 4.97 eV, against a gap of 5.12 eV without spin–orbit coupling.", "Within 0.3 eV of their bottom, the conduction bands have minima at Γ (one valley) and at the zone-boundary point k = (0, 0.5, 0.5) (one valley, shared by 2 bands, 0.22 eV higher). Here k is in the reciprocal axes of the conventional cell. Valleys with a barrier of under 15 meV between them count as one.", "The highest power factor is sought among the dopings of 10¹⁷ to 10²¹ per cm³ that give the coefficient the carriers' own sign, and leave the Fermi level within 0.5 eV of the gap. At 300, 600 and 900 K it is still rising at one of those limits. At 300 K its coefficient is under 100 μV/K in size, so the carriers' own conduction of heat would leave a poor thermoelectric.", "The remaining notes are on the crystal's structure and ground state.", "The crystal lies 6 meV per atom above another structure of this formula, one from Alexandria in space group R-3m."]}, "run_times": {"this_property": ["r²SCAN single point, 2 runs (6 atoms): 6 s (48 k-points) and 8 s (192 k-points) on 4 vCPUs (AMD EPYC).", "r²SCAN single point with band energies, 2 runs (6 atoms, 48 k-points): 4 s (bands at 9 k-points) and 12 s (bands at 87 k-points) on 4 vCPUs (AMD EPYC).", "r²SCAN+SOC single point with band energies, 3 runs (6 atoms, 48 k-points): from 10 s (bands at 48 k-points) to 16 s (bands at 93 k-points) on 16 vCPUs (AMD EPYC), summing to 36 s.", "BoltzTraP2, band interpolation and Boltzmann transport (6 atoms, 12 bands, 148 irreducible k-points): 6 s on 4 vCPUs (AMD EPYC).", "BoltzTraP2, band interpolation and search for valleys (6 atoms, 12 bands, 148 irreducible k-points): 3 s on 4 vCPUs (AMD EPYC).", "Together these used 12 vCPU-minutes."]}}